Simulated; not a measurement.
{"formula": "Y3Sc2Al3O12", "space_group": "Ia-3d", "property": "relaxed structure and ground state", "method": {"name": "vdW-DF3-opt2", "program": "VASP 6.6.1", "in_general": "The crystal is relaxed with density functional theory in VASP, a plane-wave PAW code, using vdW-DF3-opt2, a nonlocal van der Waals functional, with spin. DFT starts from a learned potential's guess (PET-MAD or PET-OMat) where that lies near the starting structure, and from the starting structure too where the guess goes far. A few collinear magnetic orders are tried wherever a moment survives, and the relaxation keeps the starting symmetry unless such an order lowers it. All this is at 0 K, for perfectly ordered crystals, without zero-point energy, spin–orbit coupling or a Hubbard U. VASP gives the energies, forces and stresses, and our own optimiser moves the atoms and the cell, with the stress corrected for the finite cutoff."}, "values": {"volume_Å3_per_atom": 11.74, "density_g_per_cm3": 4.45, "formation_energy_eV_per_atom": -3.644, "band_gap_eV": 4.39, "least_direct_gap_eV": 4.39, "magnetic_order": "none"}, "structure": {"cell": {"a": 12.337}, "sites": [["Y", "24c", 0.125, 0, 0.25], ["Sc", "16a", 0, 0, 0], ["Al", "24d", 0.375, 0, 0.25], ["O", "96h", 0.0311, 0.0574, 0.6565]], "relaxed_in": "vdW-DF3-opt2", "starting_structure": "a calculated one from the Materials Project", "before_relaxation": {"space_group": "Ia-3d", "cell": {"a": 12.447}, "sites": [["Y", "24c", 0.125, 0, 0.25], ["Sc", "16a", 0, 0, 0], ["Al", "24d", 0.375, 0, 0.25], ["O", "96h", 0.0313, 0.0565, 0.6568]]}}, "notes_on_the_results": {"notes": ["Relaxed Y₃Sc₂Al₃O₁₂: space group Ia-3d, 80 atoms in the primitive cell, 11.74 Å³ per atom, 4.45 g/cm³", "Neighbours: Y has 8 O (4 at 2.35 and 4 at 2.44 Å). Sc has 6 O at 2.09 Å [ScO₆ octahedron, angles 85 to 95°]. Al has 4 O at 1.78 Å [AlO₄ tetrahedron, angles 99 to 115°]. O has 1 Al at 1.78 Å, 1 Sc at 2.09 Å (Al–O–Sc 126°) and 2 Y at 2.35 and 2.44 Å. The shortest Y–Al distance is 3.08 Å, Y–Sc 3.45 Å, Sc–Al 3.45 Å, Y–Y 3.78 Å and Al–Al 3.78 Å.", "Formation energy: −3.644 eV per atom, from hcp Y (space group P6_3/mmc), hcp Sc (space group P6_3/mmc), fcc Al (space group Fm-3m) and O₂ molecules.", "Magnetism: no moments survive from a start with parallel spins.", "Band gap (vdW-DF3-opt2): 4.39 eV, direct, at Γ."]}, "run_times": {"this_calculation": ["The learned potential PET-MAD, first guess at the structure, which DFT may not use (80 atoms): 20 s on 4 vCPUs (AMD EPYC).", "VASP, vdW-DF3-opt2 single point, 2 runs (80 atoms): 10 min (3×3×3 k-mesh) and 51 min (2×2×2 k-mesh, spin-polarised, light settings) on 32 vCPUs.", "The learned potential PET-OMat, finite-difference Hessian to precondition DFT's relaxation (80 atoms): 16 s on 4 vCPUs (AMD EPYC).", "VASP, vdW-DF3-opt2 relaxation (80 atoms, 2×2×2 k-mesh, 3 steps): 18 min on 32 vCPUs (Intel Xeon).", "VASP, vdW-DF3-opt2 single point with band energies (80 atoms, 3×3×3 k-mesh, bands at 10 k-points): 39 min on 32 vCPUs (AMD EPYC).", "Together these used 63 vCPU-hours."]}}